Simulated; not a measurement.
{"formula": "LaZrNi2Ge2", "space_group": "P-3m1", "property": "surface energy and work function", "of": {"face": "(0 0 0 1)", "termination": "half a plane of La, with Ge at 2.09 Å beneath it as cut"}, "method": {"name": "r²SCAN on a slab", "program": "dft", "known_error": "In our r²SCAN tests, work functions were 0.2 eV too low on average and up to 0.7 (37 faces of 16 crystals), and five elements' mean surface energies within 21% of measurement; compounds' are untested."}, "notes": ["The slab has no spin, so any moment that Ni would take up at the face is left out.", "The surface stress is rough: in our test on one face of a metal, it went from 0.8 to 1.9 N/m with the mesh and the thickness.", "The cut leaves half of one plane on each side, and a face that ends in a whole plane can have very different values.", "The cut breaks 19.7 La–Ge (3.20 Å), 19.7 La–Ni (3.38 Å) and 6.6 La–Zr (3.63 Å) bonds per nm², for the two new faces together.", "The slab is bare and stoichiometric. A learned potential (PET-OMat) chose its cut and starting positions, from which r²SCAN relaxed it. A reconstruction may have been missed, and no other thickness was tried."], "values": {"surface_energy_J_per_m2": 1.44, "work_function_eV": 2.0, "tensile_surface_stress_averaged_over_directions_N_per_m": 1.8, "outer_atoms_move_out_from_slab_middle_A": {"La": -0.29}}, "structure": {"cell": {"a": 4.191, "c": 7.251}, "sites": [["La", "1a", 0, 0, 0], ["Zr", "1b", 0, 0, 0.5], ["Ni", "2d", "1/3", "2/3", 0.3251], ["Ge", "2d", "1/3", "2/3", 0.7113]], "relaxed_in": "r²SCAN", "starting_structure": "a calculated one from the Alexandria database", "slab": {"atoms": 24, "thickness_A": 14.5, "surface_cell": {"a": 4.19, "b": 7.26, "gamma": 90.0}}}, "ground_state": {"method": "r²SCAN", "program": "dft", "energy_above_hull_meV_per_atom": 1, "magnetic_order": "none"}, "notes_on_the_results": {"notes": ["Another cut of this face gives 1.43 J/m², as the mean of its two sides."]}, "run_times": {"this_property": ["The learned potential PET-OMat, first guess at the structure, which DFT may not use (6 atoms): 8 s on 4 vCPUs (AMD EPYC).", "The learned potential PET-OMat, screening and relaxations of candidate slabs, 3 runs (at most 112 atoms): from 42 s (1 face) to 3.9 min (12 faces) on 16 vCPUs (AMD EPYC), summing to 5.5 min.", "r²SCAN relaxation in a fixed cell, 5 runs (cell with vacuum): from 12 s (12 atoms, 81 k-points, 6 steps) to 2.2 min (60 atoms, 27 k-points, 7 steps) on 16 vCPUs (AMD EPYC), summing to 5.6 min.", "r²SCAN single point, 4 runs: from 12 s (6 atoms, 1,521 k-points) to 2.1 min (6 atoms, 1,872 k-points) on 4 vCPUs, summing to 5.3 min.", "r²SCAN single point, 6 runs: from 18 s (12 atoms, 936 k-points) to 93 s (12 atoms, 1,040 k-points) on 16 vCPUs, summing to 6.2 min.", "Together these used 5.0 vCPU-hours.", "These runs were for 5 cuts of its faces together."]}}